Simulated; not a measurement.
{"formula": "ZnIn2Se2S2", "space_group": "P1", "property": "phonon spectrum", "method": {"name": "harmonic phonons by finite displacements in r²SCAN+rVV10", "program": "The DFT code for the forces and phonopy 4.13 for the dynamical matrices, with our own scripts for the force constants, their interpolation and the sums", "known_error": "In our tests of r²SCAN on insulators without moments, the highest optical frequency at Γ, without any longitudinal shift, was typically 1.3% from the measured one (91 crystals) and the entropy at 298 K 1.2% (62), with nine in ten within about 6 and 4%, but one soft polar mode was 30% too low. Those tests had phonopy's usual interpolation, and not this one, which hasn't been tested against measurement. It's least sure for the softest sound waves, which it can make too stiff or too soft, and so for the displacements, above all in layers, chains or molecules."}, "notes": ["The force constants are from frozen waves at 8 distinct wavevectors, on a superlattice that is at least 11 Å across.", "The LO–TO splitting is from Born charges and ε∞ found by perturbation theory with r²SCAN.", "The optical frequencies at Γ are without the shift of the longitudinal modes.", "The sums over the modes are given whether or not the crystal survives to each temperature, and leave out anharmonicity and thermal expansion.", "An instability between the calculated wavevectors could be missed, as could a weak one to a uniform strain.", "The Debye temperature is that of a Debye spectrum with the same mean frequency, and can lie far from the usual one, which rests on the sound waves.", "Wavevectors q are in the reciprocal axes of the conventional cell.", "The remaining notes are on the crystal's structure and ground state.", "The gap in r²SCAN+rVV10 is typically 20 to 30% too narrow, by our tests."], "values": {"has_imaginary_modes": false, "highest_frequency_cm-1": 339, "optical_frequencies_at_gamma_cm-1": [73, 74, 83, 95, 96, 118, 165, 193, 198, 206, 209, 213, 229, 246, 292, 304, 310, 318], "highest_longitudinal_frequency_at_gamma_cm-1": 339, "frequencies_at_zone_boundary_cm-1": {"q = (1/2, 1/2, 1/2)": [36, 48, 52, 56, 64, 77, 83, 106, 124, 176, 193, 197, 205, 211, 215, 232, 244, 297, 308, 313, 318], "q = (1/2, 1/2, 0)": [36, 48, 53, 56, 64, 78, 82, 107, 124, 175, 191, 200, 205, 211, 216, 234, 243, 294, 310, 312, 320], "q = (0, 1/2, 1/2)": [40, 56, 72, 75, 80, 84, 88, 104, 107, 161, 193, 196, 201, 208, 213, 236, 248, 304, 309, 318, 328], "q = (1/2, 0, 0)": [41, 58, 69, 70, 80, 84, 95, 99, 110, 165, 180, 201, 205, 213, 214, 232, 250, 297, 310, 321, 325], "q = (1/2, 0, 1/2)": [42, 57, 70, 74, 80, 82, 89, 99, 112, 167, 176, 204, 205, 209, 217, 238, 242, 303, 309, 317, 328], "q = (0, 1/2, 0)": [45, 57, 67, 69, 77, 88, 93, 97, 112, 166, 186, 195, 207, 211, 214, 235, 251, 303, 305, 317, 324], "q = (0, 0, 1/2)": [52, 52, 59, 60, 72, 81, 86, 98, 98, 165, 193, 201, 203, 216, 218, 235, 252, 300, 303, 321, 325]}, "dispersion_cm-1": {"(ζ, 0, 0)": {"ζ = 0": [0, 0, 0, 73, 75, 83, 95, 97, 119, 165, 193, 199, 207, 209, 226, 233, 250, 292, 310, 318, 327], "ζ = 1/8*": [16, 22, 29, 74, 75, 83, 93, 96, 119, 165, 192, 199, 207, 210, 224, 234, 250, 293, 310, 318, 327], "ζ = 1/4*": [29, 41, 52, 72, 78, 83, 91, 96, 117, 165, 188, 200, 206, 211, 221, 234, 249, 294, 311, 319, 326], "ζ = 3/8*": [38, 54, 63, 75, 77, 84, 93, 97, 113, 165, 183, 201, 206, 212, 217, 233, 249, 296, 310, 320, 325], "ζ = 1/2": [41, 58, 69, 70, 80, 84, 95, 99, 110, 165, 180, 201, 205, 213, 214, 232, 250, 297, 310, 321, 325]}, "(0, ζ, 0)": {"ζ = 0": [0, 0, 0, 74, 74, 83, 95, 96, 121, 165, 198, 199, 207, 212, 222, 230, 252, 303, 305, 315, 321], "ζ = 1/8*": [16, 22, 27, 74, 75, 83, 93, 98, 119, 166, 195, 200, 207, 213, 221, 231, 252, 303, 305, 315, 321], "ζ = 1/4*": [31, 41, 50, 71, 77, 84, 90, 99, 116, 166, 191, 199, 207, 214, 217, 233, 251, 303, 305, 316, 322], "ζ = 3/8*": [41, 53, 62, 72, 76, 86, 91, 99, 113, 166, 187, 196, 207, 213, 215, 235, 251, 303, 305, 316, 324], "ζ = 1/2": [45, 57, 67, 69, 77, 88, 93, 97, 112, 166, 186, 195, 207, 211, 214, 235, 251, 303, 305, 317, 324]}, "(0, 0, ζ)": {"ζ = 0": [0, 0, 0, 74, 74, 84, 95, 96, 126, 165, 193, 198, 206, 211, 222, 229, 252, 294, 305, 318, 333], "ζ = 1/8*": [16, 16, 26, 73, 73, 82, 94, 96, 123, 166, 194, 198, 206, 212, 222, 230, 252, 295, 305, 318, 332], "ζ = 1/4*": [31, 32, 50, 70, 70, 79, 90, 94, 117, 166, 194, 197, 206, 214, 221, 232, 252, 297, 305, 318, 330], "ζ = 3/8*": [44, 45, 64, 65, 70, 76, 87, 94, 108, 166, 194, 199, 204, 215, 219, 234, 252, 299, 304, 319, 327], "ζ = 1/2": [52, 52, 59, 60, 72, 81, 86, 98, 98, 165, 193, 201, 203, 216, 218, 235, 252, 300, 303, 321, 325]}}, "density_of_states": {"bin_width_cm-1": 20, "percent_of_modes": [0, 3, 9, 13, 11, 5, 1, 0, 5, 7, 16, 5, 5, 0, 3, 12, 5]}, "mean_frequency_cm-1": 171, "mean_frequency_by_element_cm-1": {"Zn": 144, "In": 126, "Se": 151, "S": 250}, "debye_temperature_of_the_mean_frequency_K": 328, "widest_gap_cm-1": 34, "branch_groups": [{"branches": 9, "range_cm-1": [0, 129], "kinetic_energy_percent": {"In": 44, "Se": 26, "Zn": 18, "S": 12}}, {"branches": 8, "range_cm-1": [161, 258], "kinetic_energy_percent": {"Se": 45, "In": 20, "S": 19, "Zn": 16}}, {"branches": 4, "range_cm-1": [292, 339], "kinetic_energy_percent": {"S": 85, "In": 11}}], "zero_point_energy_meV_per_atom": 31.8, "vibrational_free_energy_meV_per_atom": {"50 K": 31, "100 K": 26, "200 K": 5, "298 K": -27, "600 K": -167, "1000 K": -411}, "vibrational_entropy_J_per_K_mol_atoms": {"50 K": 5.3, "100 K": 13.4, "200 K": 26.4, "298 K": 35.4, "600 K": 52.2, "1000 K": 64.8}, "isochoric_heat_capacity_J_per_K_mol_atoms": {"50 K": 8.3, "100 K": 15.5, "200 K": 21.5, "298 K": 23.2, "600 K": 24.5, "1000 K": 24.8}, "isochoric_specific_heat_at_298_K_J_per_g_K": 0.315, "mean_on_site_force_constant_N_per_m": {"Zn": 101, "In": 155, "Se": 127, "S": 132}, "rms_displacement_along_one_axis_at_298_K_Å": {"Zn": 0.119, "In": 0.114, "Se": 0.11, "S": 0.111}, "rms_displacement_along_one_axis_at_0_K_Å": {"Zn": 0.05, "In": 0.042, "Se": 0.044, "S": 0.053}, "rms_displacement_by_axis_at_298_K_Å": {"Zn": {"a": 0.118, "b": 0.117, "c": 0.119}, "In": {"a": 0.116, "b": 0.115, "c": 0.111}, "Se": {"a": 0.112, "b": 0.108, "c": 0.11}, "S": {"a": 0.11, "b": 0.112, "c": 0.109}}}, "structure": {"cell": {"a": 5.554, "b": 5.603, "c": 6.878, "alpha": 113.34, "beta": 113.83, "gamma": 89.97}, "sites": [["Zn", "1a", 0, 0, 0], ["In", "1a", 0.5019, 0.4864, 0.0034], ["In", "1a", 0.7421, 0.2404, 0.5018], ["Se", "1a", 0.1322, 0.6447, 0.7328], ["Se", "1a", 0.9236, 0.8591, 0.2698], ["S", "1a", 0.3499, 0.3689, 0.2528], ["S", "1a", 0.6189, 0.0925, 0.7507]], "relaxed_in": "r²SCAN+rVV10", "starting_structure": "a calculated one from the Open Quantum Materials Database"}, "ground_state": {"method": "r²SCAN+rVV10", "program": "dft", "energy_above_hull_meV_per_atom": 18, "magnetic_order": "none"}, "notes_on_the_results": {"notes": ["For the interpolation, each force constant, apart from the dipoles' part, which is summed by Ewald's method, is shared among its pair's periodic images, with weights that fall as the seventh power of their distance, and the shares are then adjusted to meet Born and Huang's conditions of rotational invariance and zero stress. That leaves the modes at the superlattice's own wavevectors as they were calculated.", "The zone's boundary is listed only where a wave doubles the cell. The softest mode there has 55% of its kinetic energy on In and 27% on Se. In moves furthest.", "The dispersion's lines are in the reciprocal axes of the conventional cell, and run from Γ up to the wave that doubles the primitive cell. A point with * is interpolated, which is least sure for the lowest branches, and can make a real mode imaginary, or an imaginary one real. At ζ = 0 the longitudinal modes have their shift for that direction."]}, "run_times": {"this_property": ["r²SCAN+rVV10 single point, 190 runs: from 7 s (7 atoms, 192 k-points) to 60 s (14 atoms, 96 k-points) on 16 vCPUs, summing to 59 min.", "r²SCAN DFPT permittivity and Born charges with their ground state (7 atoms, 96 k-points, 294-point k-mesh for the density and further k-points of its own for the field's response): 67 s on 16 vCPUs (AMD EPYC).", "phonopy, phonon spectrum and thermal properties from given force constants (7 atoms): 3 s on 4 vCPUs (Intel Xeon).", "phonopy, phonon spectrum and thermal properties from given force constants (7 atoms): 14 s on 1 vCPU (Intel Xeon).", "phonopy, phonon density of states from given force constants (7 atoms): 5 s on 1 vCPU (Intel Xeon).", "phonopy, phonon dispersion from given force constants (7 atoms): 1 s on 1 vCPU (Intel Xeon).", "Together these used 16 vCPU-hours."]}}